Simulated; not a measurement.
{"reaction": "SnMe3(NC4H8) → SnMe3 + NC4H8", "what": "Loss of NC4H8 from trimethyl(pyrrolidino)tin as a radical, in the gas", "ligands": {"Me": "methyl", "NC4H8": "pyrrolidino"}, "about": "Each species is calculated as one uncharged molecule in vacuum, in its lowest form found, whatever its form in a real solid, liquid or vapour. Molecules are chosen to fill series, and some have never been made.", "series": ["Loss of NC4H8 from MMe3(NC4H8) as a radical, in the gas", "Loss of X from SnMe3X as a radical, in the gas"], "method": {"program": "The DFT code, in Gaussian basis sets, with all electrons and scalar relativity (X2C).", "structures": "Shapes, conformers and spins were searched with the learned potential OrbMol-v2. The lowest few of each spin were then relaxed in PBE0-D3(BJ), which also gave the harmonic vibrations. That used x2c-TZVPPall on C and H, and the energies' basis on other atoms.", "energies": "Single points on those structures, each with a search for lower electronic states, in x2c-TZVPPall (quadruple zeta from K on) with added diffuse functions, and with no counterpoise correction. Open shells are unrestricted, and so is a singlet where that lowers it. Each species has the spin that is lowest in ωB97M-V, which is the main method. ωB97M(2) is a double hybrid.", "CCSD(T)": "On restricted Hartree–Fock orbitals, in x2c-TZVPPall, plus MP2's change on going to x2c-QZVPPall with added diffuse functions. Hf to Hg instead have cc-pwCVTZ-PP and cc-pwCVQZ-PP, with core potentials. The valence is correlated, with any shells just under it, and the rest is frozen. It isn't extrapolated to a complete basis.", "thermal_terms": "An ideal gas at 1 bar, of rigid rotors with PBE0-D3(BJ)'s unscaled harmonic vibrations. The entropy of modes under about 100 cm⁻¹ is damped by Grimme's formula. Only one conformer counts, so entropies and free energies of floppy molecules are rough. All the methods share these terms, and the spin–orbit shift.", "charges_and_bond_orders": "Intrinsic charges and spin populations come from the DFT code's own form of intrinsic atomic orbitals, and bond orders are Wiberg–Mayer indices in similar orbitals.", "spin_orbit_coupling": "Its shift is that of self-consistent two-component PBE0, in a triple-zeta basis with spin–orbit core potentials on heavy atoms. A light degenerate radical has its first-order lowering instead, and a free F, Cl or Br atom has its hydride's shift plus that lowering (an atom's from the DFT code's built-in PBE atom)."}, "check_against_measurements": "This reaction counts as unchecked, as the check had too few cases like it. On 36 measured main-group bond enthalpies (nearly all to H, halogens or alkyls, and none of them to Ga or In), ωB97M-V is off by a mean of 10 kJ/mol (3.1%), and passes the marks that were set beforehand.", "check_of_the_search": "Of 139 random reactions that were searched again, with 2.5 times the effort and other random starts, 0 of 263 species and 2 of 32 saddles came out over 4 kJ/mol lower. The largest fall in a barrier was 41 kJ/mol (13%). The reaction enthalpies moved by a mean of 0.1 kJ/mol (0.04%). That leaves out 1 whose repeat hadn't ended.", "products_less_reactants": {"enthalpy_at_298_K_kJ_per_mol": {"ωB97M-V": 260.4, "PBE0-D3(BJ)": 245.6, "r²SCAN-D4": 230.5, "ωB97M(2)": 270.7, "CCSD(T)": 270.6}, "agreement": "The 5 values agree on its sign. They span 40 kJ/mol, or 15% of ωB97M-V's.", "its_parts_kJ_per_mol": {"ωB97M-V electronic energy": 272.3, "spin–orbit shift": -0.3, "PBE0-D3(BJ) zero-point energy": -11.2, "heating to 298 K": -0.3}, "PBE0-D3(BJ)_entropy_at_298_K_J_per_mol_K": 178, "ωB97M-V_Gibbs_energy_at_1_bar_kJ_per_mol": {"298 K": 207, "500 K": 168, "700 K": 130}, "D3(BJ)_dispersion's_part_of_PBE0's_value_kJ_per_mol": 16.0}, "the_broken_bond_in_PBE0-D3(BJ)": {"ligand": "NC4H8", "distances_Å": {"Sn–N": 2.043}, "bond_order": 0.78, "relaxed_force_constant_N_per_m": 255, "ligand's_intrinsic_charge_e": -0.41, "ligand's_Bader_charge_e": -0.57, "electronic_energy_to_part_the_unrelaxed_fragments_kJ_per_mol": 279, "their_relaxation_afterwards_kJ_per_mol": {"the rest": -4, "the ligand": -19}}, "ceilings_on_the_rate": {"method": "A rough ceiling, as no path was searched: the equilibrium constant, times the rate at which the two products would rejoin if every collision of hard spheres 5 Å across did so, and at most kT/h. A barrier to rejoining, a change of spin or the need to line up makes the real rate lower, perhaps by powers of ten. It's the forward rate alone, in the high-pressure limit, so a small molecule at a reactor's pressure can be far slower, and a surface far faster. The rates aren't checked against measurements, and an error of 10 kJ/mol changes one 8-fold at 300 °C. The methods share their entropies, whose error can be tenfold too, and isn't in the spread.", "200 °C": {"log10_of_the_rate_per_s": {"ωB97M-V": -9.4, "PBE0-D3(BJ)": -7.8, "r²SCAN-D4": -6.1, "ωB97M(2)": -10.6, "CCSD(T)": -10.6}, "spread_across_methods_in_powers_of_ten": 4.4, "in_ωB97M-V": {"set_by": "the products' parting", "ΔH_kJ_per_mol": 259, "log10_of_the_prefactor_of_exp(−ΔH/RT)_per_s": 19.1}}, "300 °C": {"log10_of_the_rate_per_s": {"ωB97M-V": -4.4, "PBE0-D3(BJ)": -3.0, "r²SCAN-D4": -1.6, "ωB97M(2)": -5.3, "CCSD(T)": -5.3}, "spread_across_methods_in_powers_of_ten": 3.7, "in_ωB97M-V": {"set_by": "the products' parting", "ΔH_kJ_per_mol": 258, "log10_of_the_prefactor_of_exp(−ΔH/RT)_per_s": 19.1}}, "400 °C": {"log10_of_the_rate_per_s": {"ωB97M-V": -0.8, "PBE0-D3(BJ)": 0.3, "r²SCAN-D4": 1.5, "ωB97M(2)": -1.6, "CCSD(T)": -1.6}, "spread_across_methods_in_powers_of_ten": 3.1, "in_ωB97M-V": {"set_by": "the products' parting", "ΔH_kJ_per_mol": 257, "log10_of_the_prefactor_of_exp(−ΔH/RT)_per_s": 19.1}}}, "species": [{"species": "SnMe3(NC4H8)", "name": "trimethyl(pyrrolidino)tin", "formula": "C7H17NSn", "spin": "singlet", "starts_relaxed": {"by the learned potential": 24, "by DFT, until clearly higher": 2}, "in_PBE0-D3(BJ)": {"bonds_to_the_centre": [{"ligand": "Me", "count": 1, "distances_Å": {"Sn–C": 2.152}, "bond_order": 0.84, "relaxed_force_constant_N_per_m": 206, "ligand's_intrinsic_charge_e": -0.3}, {"ligand": "Me", "count": 2, "distances_Å": {"Sn–C": 2.14}, "bond_order": 0.88, "relaxed_force_constant_N_per_m": 217, "ligand's_intrinsic_charge_e": -0.28}, {"ligand": "NC4H8", "count": 1, "distances_Å": {"Sn–N": 2.043}, "bond_order": 0.78, "relaxed_force_constant_N_per_m": 255, "ligand's_intrinsic_charge_e": -0.41}], "angles_degrees": {"C–Sn–C": [111, 113], "C–Sn–N": [105, 110]}, "centre's_charge_e": {"intrinsic": 1.28, "Bader": 1.74}, "dipole_moment_D": 0.84, "highest_filled_level_eV": -5.73, "orbital_gap_eV": 5.35, "zero_point_energy_kJ_per_mol": 594.1, "entropy_at_298_K_J_per_mol_K": 495, "strongest_harmonic_infrared_bands_[cm⁻¹,km/mol]": [[777, 182], [1016, 92], [2904, 184], [3076, 80], [3130, 50]], "atoms_Å": "Sn 0.000 0.000 0.000; C -0.257 -0.647 2.036; H 0.704 -0.914 2.476; H -0.702 0.153 2.628; H -0.913 -1.517 2.073; C 1.163 1.792 -0.110; H 0.751 2.549 0.557; H 2.196 1.598 0.181; H 1.149 2.175 -1.130; C 0.774 -1.575 -1.224; H 1.795 -1.820 -0.933; H 0.768 -1.263 -2.268; H 0.158 -2.468 -1.119; C -3.992 0.190 -1.635; C -3.815 1.650 -1.173; C -2.551 1.617 -0.304; N -1.812 0.479 -0.812; C -2.813 -0.553 -0.994; H -4.951 -0.232 -1.330; H -3.933 0.123 -2.722; H -3.665 2.308 -2.029; H -4.677 2.022 -0.618; H -2.843 1.496 0.755; H -1.963 2.535 -0.378; H -2.435 -1.366 -1.618; H -3.144 -0.998 -0.037"}}, {"species": "SnMe3", "name": "trimethyltin", "formula": "C3H9Sn", "spin": "doublet", "⟨S²⟩_in_ωB97M-V": 0.752, "starts_relaxed": {"by the learned potential": 16, "by DFT, until clearly higher": 1}, "in_PBE0-D3(BJ)": {"bonds_to_the_centre": [{"ligand": "Me", "count": 3, "distances_Å": {"Sn–C": 2.164}, "bond_order": 0.91, "relaxed_force_constant_N_per_m": 194, "ligand's_intrinsic_charge_e": -0.28}], "angles_degrees": {"C–Sn–C": [108]}, "centre's_charge_e": {"intrinsic": 0.84, "Bader": 1.14}, "centre's_intrinsic_spin_population": 0.81, "dipole_moment_D": 0.38, "highest_filled_level_eV": -5.3, "orbital_gap_eV": 2.93, "zero_point_energy_kJ_per_mol": 280.2, "entropy_at_298_K_J_per_mol_K": 373, "strongest_harmonic_infrared_bands_[cm⁻¹,km/mol]": [[513, 70], [776, 134], [3052, 39], [3145, 23], [3166, 16]], "atoms_Å": "Sn 0.000 0.000 0.000; C 1.465 -0.328 1.559; H 2.473 -0.183 1.174; H 1.284 0.391 2.361; H 1.377 -1.337 1.961; C -1.965 -0.223 0.880; H -2.063 0.494 1.698; H -2.096 -1.230 1.273; H -2.740 -0.026 0.140; C 0.196 2.050 -0.667; H -0.552 2.279 -1.426; H 0.046 2.709 0.191; H 1.188 2.225 -1.080"}}, {"species": "NC4H8", "name": "the neutral radical of the pyrrolidino ligand", "formula": "C4H8N", "smiles": "C1CC[N]C1", "spin": "doublet", "⟨S²⟩_in_ωB97M-V": 0.754}], "run_times": ["search over shapes, conformers and spins, with the learned potential OrbMol-v2, 3 runs (13 to 26 atoms): 18 to 210 s each on 4 vCPUs (AMD EPYC).", "PBE0-D3(BJ) relaxations and vibrations, in the DFT code (26 atoms): 336 s on 16 vCPUs (Intel Xeon).", "single points in four functionals, with PBE0's charges and bond orders, in the DFT code (26 atoms): 121 s on 16 vCPUs (AMD EPYC).", "PBE0-D3(BJ) relaxations and vibrations, in the DFT code, 2 runs (13 atoms): 39 to 248 s each on 4 vCPUs (AMD EPYC).", "single points in four functionals, with PBE0's charges and bond orders, in the DFT code, 2 runs (13 atoms): 62 to 102 s each on 4 vCPUs (AMD EPYC).", "PBE0 single points without and with spin–orbit coupling, in the DFT code (26 atoms): 23 s on 8 vCPUs (AMD EPYC).", "CCSD(T) in a triple-zeta basis, and MP2 in a quadruple-zeta one, in the DFT code (26 atoms): 30 s on one H200.", "PBE0 single points without and with spin–orbit coupling, in the DFT code, 2 runs (13 atoms): 30 to 35 s each on 4 vCPUs (AMD EPYC).", "CCSD(T) in a triple-zeta basis, and MP2 in a quadruple-zeta one, in the DFT code, 2 runs (13 atoms): 80 to 183 s each on 16 vCPUs (AMD EPYC).", "PBE0-D3(BJ) single points of the two unrelaxed fragments, in the DFT code (13 atoms): 10 s on 8 vCPUs (AMD EPYC)."]}